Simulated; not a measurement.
{"formula": "HfTa2Mo", "space_group": "P4/mmm", "property": "Bader charges", "method": {"name": "r²SCAN, with Bader's analysis of the density", "program": "our DFT code", "known_error": "In our tests on over 100 crystals, our DFT code's and VASP's mean charges of an element differed by 0.01 e in the median, and by about 0.3 e at most, in perchlorates, where our DFT code's match a calculation with all the electrons."}, "notes": ["A Bader charge is not an oxidation state: in a salt it's usually smaller, and in an alloy it also counts how the atoms share the space.", "Our own script averages the atoms' charges, and gives any maximum of the density on a bond between two like atoms of a non-metal or metalloid to those atoms.", "Electrons between the atoms, as in an electride, count as an atom's unless the density has a maximum there.", "The values leave out spin–orbit coupling."], "values": {"mean_charges_e": {"Hf": 0.81, "Ta": -0.09, "Mo": -0.64}, "mean_basin_volumes_Å3": {"Hf": 16.7, "Ta": 19.3, "Mo": 18.1}}, "structure": {"cell": {"a": 3.251, "c": 6.946}, "sites": [["Hf", "1a", 0, 0, 0], ["Ta", "2h", 0.5, 0.5, 0.2795], ["Mo", "1b", 0, 0, 0.5]], "relaxed_in": "r²SCAN", "starting_structure": "a calculated one from the Alexandria database"}, "ground_state": {"method": "r²SCAN", "program": "our DFT code", "energy_above_hull_meV_per_atom": 91, "magnetic_order": "none"}, "run_times": {"this_property": ["Our DFT code, r²SCAN single point with Bader charges (4 atoms, 2,800 k-points): 42 s on 4 vCPUs (Intel Xeon)."]}}